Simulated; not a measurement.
{"formula": "Ra3CdGe2O8", "space_group": "P-3m1", "property": "orbital make-up of the electronic states", "method": {"name": "r²SCAN, with Löwdin's projections of the states", "program": "our DFT code", "known_error": "In our tests on 61 crystals, our DFT code and VASP agreed within 0.05 eV on a centre and 1 point on a share nine times in ten, but another choice of orbitals often changes a share by 10 to 60% of itself, and typically moves a centre by 0.1 eV, or by 0.3 for an early metal's d and 0.7 for a metal's p."}, "notes": ["Our DFT code projects the states on free atoms' orbitals, made orthogonal by Löwdin's method, and our own script averages over energy, so counts and shares are approximate.", "A shell's centre is the mean energy of the middle 80% of its filled states, over all its element's atoms, and its marks are the means around their 10% and 90% points. Its count includes its share of the bonds, so a formally empty shell has one too.", "What a shell has below the lowest energy that is counted, as in the 2s bands of N, O and F, is left out, so its count can be short.", "In our tests against measurement (in arXiv:1505.05245 and arXiv:2007.11150), r²SCAN put the d states of Zn and Cd 1.6 to 3.2 eV too high.", "Energies are from the valence-band top, and states are counted down to −12 eV, or −17 for Cd 4d and Ge 4s. A shell may have gaps between its marks, so its centre is a mean and needn't be a level. Weight in a distant band can pull a mark far out, and the centre too.", "The shares of the highest filled and the lowest empty state are means over any states that are degenerate with them. Those within 0.3 eV can differ, since a flatter band nearby can outweigh that state.", "The empty d shell of Ra is projected on for the shares, and not for the counts.", "The d shell of Ra is wide enough to take in part of the neighbours' states, so its weight in the filled states can be too high.", "The values leave out spin–orbit coupling.", "The remaining notes are on the crystal's structure and ground state.", "Nearly all the compounds of Ra from which the hull is built are copies of like elements' compounds, so a missing competing phase is likelier than usual.", "The gap in r²SCAN is typically 20 to 30% too narrow, by our tests."], "caution": "Some of these results are doubtful; see the notes after them.", "structure": {"cell": {"a": 5.937, "c": 7.659}, "sites": [["Ra", "1a", 0, 0, 0], ["Ra", "2d", "1/3", "2/3", 0.3361], ["Cd", "1b", 0, 0, 0.5], ["Ge", "2d", "1/3", "2/3", 0.7786], ["O", "2d", "1/3", "2/3", 1.0032], ["O", "6i", 0.1739, 0.8261, 0.6896]], "relaxed_in": "r²SCAN", "starting_structure": "a guess, made by putting other elements into another crystal's structure, with its cell estimated from like compounds, by learned potentials and a fit to DFT's volumes"}, "values": {"filled_shells": {"Cd 4d": {"electrons_per_atom": 10.0, "centre_eV": -6.29, "lower_mark_eV": -7.0, "upper_mark_eV": -4.5}, "Ge 4s": {"electrons_per_atom": 0.5, "centre_eV": -6.13, "lower_mark_eV": -7.9, "upper_mark_eV": -4.4}, "Ge 4p": {"electrons_per_atom": 1.0, "centre_eV": -3.09, "lower_mark_eV": -6.3, "upper_mark_eV": -1.8}, "O 2p": {"electrons_per_atom": 5.2, "centre_eV": -1.45, "lower_mark_eV": -4.8, "upper_mark_eV": -0.3}}, "shares_within_0.3_eV_of_the_valence_band_top_percent": {"O 2p": 94, "Ra 6d": 3, "Cd 4d": 1, "the rest": 2}, "shares_within_0.3_eV_of_the_conduction_band_bottom_percent": {"Ge 4s": 10, "O 2p": 10, "the rest": 79}, "shares_of_the_highest_filled_state_percent": {"O 2p": 94, "Ra 6d": 2, "Cd 4d": 2, "the rest": 2}, "shares_of_the_lowest_empty_state_percent": {"Ge 4s": 10, "O 2p": 7, "the rest": 83}}, "ground_state": {"method": "r²SCAN", "program": "our DFT code", "energy_above_hull_meV_per_atom": 7, "magnetic_order": "none"}, "notes_on_the_results": {"notes": ["The rest of the states lies in shells that aren't named, such as most elements' outer s, or in no orbital, as between the atoms. At the conduction-band bottom it is so large that the named shells are a poor description. Most metals' empty p shells aren't projected on, so their neighbours' counts and shares take in part of that weight."]}, "run_times": {"this_property": ["Our DFT code, r²SCAN single point with density of states, 2 runs (14 atoms, 100 k-points, 968-point k-mesh for the density of states): 11 to 27 s each on 16 vCPUs.", "Of these, the runs added for the analysis of the shells (methods run: r²SCAN) used 7.2 vCPU-minutes.", "Of these, the runs added for the analysis of the band edges (methods run: r²SCAN) used 2.9 vCPU-minutes.", "A calculation may also rest on runs that weren't added for it."]}}